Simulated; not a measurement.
{"subject": "Diffusion of Li along the coincidence interface of Cu(111) with Ti-terminated TiN(111)", "series": ["Solutes and the host's own atoms diffusing along the coincidence interface of Cu(111) with Ti-terminated TiN(111), in which the moving element changes", "Diffusion of Li along interfaces of Cu (fcc), in which the liner or cap changes"], "method": "Plane-wave PAW r²SCAN, at a cutoff of 510 eV, with no spin–orbit coupling, zero-point energy, tunnelling or entropy. The periodic cell has 147 sites and one defect, 8.8 Å from its images. Its size is fixed, as are the atoms at its second interface, 14.7 Å away through the Cu and 9.6 Å on the other side. The perfect crystal's cell has 108 sites, and meshes that are about as dense. A learned potential proposed the defect's forms and the hops between them, some of several atoms at once, from 4.5 Å into the Cu, where heights are negative, to 1.0 Å beyond the interface. The guest wasn't tried on the sites of the TiN or inside that, where it may lie lower. An optimiser of ours then relaxed on r²SCAN's forces the forms that might be lowest, and the forms and saddles of the lowest routes, aiming at 0.03 eV/Å, on 6 k-points and with a Gaussian smearing of 0.25 eV. Those runs had no spin. Hops in which atoms pass from site to site in a ring round the cell were left out. Each relaxed hop was traced from end to end, in steps that move no atom by more than about 1 Å, so a short one may have no points but its ends and its top. No frequencies were calculated. Each energy is a single point on 35 k-points, with a search for lower electronic states, extrapolated from a smearing of 0.15 eV. There the program solves a few k-points and interpolates to the rest, and the search's trials take a coarser mesh. The other methods are such single points on r²SCAN's deciding structures, on 35 k-points, scaled to their own volume of Cu: PBEsol (480 eV, lengths × 0.9964) and RPBE (480 eV, lengths × 1.0269). Lengths, charges and moments are r²SCAN's. A route is a chain of hops that carries Li on without end, at least partly along the named direction, and its migration barrier is its highest point over that defect's lowest form. A guest and its vacancy or extra atom travel together, within about half the cell's width, so routes on which they part are left out. Each activation energy counts from the lowest state in its own cell, so where the interface binds the mover it can have a higher one than the crystal and still carry more. An activation energy adds the cost of forming that defect from the lowest state of Li in the same cell, with the host's atoms taken from or given to the perfect crystal.", "known_errors": "In random cases without a gap, a second search, twice as hard and on another potential, changed the easiest direction's value by 0.03 eV on average (2% of the mean value), and by over 0.1 eV in 4 of 32, and the other direction's by 0.02 eV on average (1% of the mean value), and by over 0.1 eV in 3 of 32. In tests, mostly of metals' grain boundaries, a new search in a cell of about twice the area changed the easiest direction's value by 0.15 eV on average (8% of the mean value), and by over 0.1 eV in 7 of 12, and the other direction's by 0.13 eV on average (6% of the mean value), and by over 0.1 eV in 3 of 11. One ordered boundary or interface at 0 K isn't a real one, which is more disordered and has many routes.", "lab_check": "This sort missed its lab check, of activation energies along wires' interfaces. Differences between liners or caps were off by 0.39 eV, or 128% of their measured size. Real liners and caps are often amorphous, and ours are crystals.", "clean_interface": {"method": "r²SCAN", "surface_cells_of_wire_and_partner": [4, 3], "angle_between_their_shortest_lattice_vectors_deg": 30.0, "wire_strain_percent": 0, "partner_principal_strains_percent": [-2.4, -2.4], "wire_thickness_A": 14.7, "partner_thickness_A": 9.6, "wire_atoms_in_a_full_layer": 12, "wire_atoms_added_at_the_interface": 0, "wires_outer_layers": [{"atoms": 12, "spacing_from_the_partners_first_layer_A": 2.27}], "pairs_across_the_interface": {"Cu-N": {"shortest_A": 3.52}, "Cu-Ti": {"shortest_A": 2.5, "within_3.5_A": {"pairs_per_nm2": 54.2, "mean_A": 2.87}}}, "work_of_separation_J_m2": 3.65, "work_of_parting_one_layer_within_the_wire_J_m2": 3.0, "found_by": "learned potentials' searches over translations and the number of the wire's atoms, with the lowest forms relaxed in r²SCAN. The orientation and termination were chosen, and the interface was kept sharp."}, "doubts": ["Some of these results are doubtful; see the notes after them."], "in_the_perfect_crystal": [{"defect": "Li on a site", "searched": {"PET-MAD": {"starts": 5, "forms": 1}, "r²SCAN": {"forms": 1}}, "forms": [{"form": "A", "Li": {"neighbours_A": {"Cu": [2.54, 2.54, 2.54, 2.54, 2.54, 2.54, 2.54, 2.54, 2.54, 2.54, 2.54, 2.54]}, "next_atom_beyond_those_A": 3.56, "Voronoi_volume_A3": 11.6, "from_the_nearest_Cu_site_A": 0.0, "Bader_charge_e": 0.84}, "over_the_lowest_form_eV": {"r²SCAN": 0.0}}], "lowest_form_over_the_lowest_state_of_Li_here_eV": {"r²SCAN": 0.0, "PBEsol": 0.0, "RPBE": 0.0}}, {"defect": "Li in place of Cu, with one Cu vacancy", "searched": {"PET-MAD": {"starts": 20, "forms": 9, "paths": 26}, "r²SCAN": {"forms": 9, "paths": 2, "further_tops_looked_at": 8}}, "forms": [{"form": "A", "Li": {"neighbours_A": {"Cu": [2.5, 2.5, 2.5, 2.5, 2.53, 2.53, 2.59, 2.59, 2.59, 2.59, 2.65]}, "next_atom_beyond_those_A": 3.43, "Voronoi_volume_A3": 12.8, "from_the_nearest_Cu_site_A": 0.14, "Bader_charge_e": 0.84}, "emptiest_Cu_site_before_it_was_emptied": {"neighbours_A": {"Cu": [2.53, 2.53, 2.53, 2.53, 2.53, 2.53, 2.53, 2.53, 2.53, 2.53, 2.53, 2.53]}, "next_atom_beyond_those_A": 3.58, "Voronoi_volume_A3": 11.4}, "nearest_atom_to_that_site_now_A": 2.39, "Li_to_that_A": 2.39, "over_the_lowest_form_eV": {"r²SCAN": 0.0}}, {"form": "B", "Li": {"neighbours_A": {"Cu": [2.53, 2.53, 2.53, 2.53, 2.54, 2.54, 2.54, 2.54, 2.54, 2.54, 2.55, 2.56]}, "next_atom_beyond_those_A": 3.55, "Voronoi_volume_A3": 11.6, "from_the_nearest_Cu_site_A": 0.02, "Bader_charge_e": 0.84}, "emptiest_Cu_site_before_it_was_emptied": {"neighbours_A": {"Cu": [2.53, 2.53, 2.53, 2.53, 2.53, 2.53, 2.53, 2.53, 2.53, 2.53, 2.53, 2.53]}, "next_atom_beyond_those_A": 3.58, "Voronoi_volume_A3": 11.4}, "nearest_atom_to_that_site_now_A": 2.48, "Li_to_that_A": 5.04, "over_the_lowest_form_eV": {"r²SCAN": 0.02}}, {"form": "C", "Li": {"neighbours_A": {"Cu": [2.54, 2.54, 2.54, 2.54, 2.54, 2.54, 2.54, 2.54, 2.54, 2.54, 2.54, 2.54]}, "next_atom_beyond_those_A": 3.56, "Voronoi_volume_A3": 11.6, "from_the_nearest_Cu_site_A": 0.01, "Bader_charge_e": 0.84}, "emptiest_Cu_site_before_it_was_emptied": {"neighbours_A": {"Cu": [2.53, 2.53, 2.53, 2.53, 2.53, 2.53, 2.53, 2.53, 2.53, 2.53, 2.53, 2.53]}, "next_atom_beyond_those_A": 3.58, "Voronoi_volume_A3": 11.4}, "nearest_atom_to_that_site_now_A": 2.5, "Li_to_that_A": 6.19, "over_the_lowest_form_eV": {"r²SCAN": 0.04}}, {"form": "D", "Li": {"neighbours_A": {"Cu": [2.53, 2.53, 2.54, 2.54, 2.54, 2.54, 2.54, 2.54, 2.54, 2.55, 2.55, 2.55]}, "next_atom_beyond_those_A": 3.55, "Voronoi_volume_A3": 11.6, "from_the_nearest_Cu_site_A": 0.01, "Bader_charge_e": 0.84}, "emptiest_Cu_site_before_it_was_emptied": {"neighbours_A": {"Cu": [2.53, 2.53, 2.53, 2.53, 2.53, 2.53, 2.53, 2.53, 2.53, 2.53, 2.53, 2.53]}, "next_atom_beyond_those_A": 3.58, "Voronoi_volume_A3": 11.4}, "nearest_atom_to_that_site_now_A": 2.49, "Li_to_that_A": 4.37, "over_the_lowest_form_eV": {"r²SCAN": 0.04}}], "lowest_form_over_the_lowest_state_of_Li_here_eV": {"r²SCAN": 1.12, "PBEsol": 1.21, "RPBE": 0.97}, "main_hops": [{"hop": 1, "between_forms": ["A", "A"], "atoms_that_move_A": [["Li", 2.26]], "Li_at_the_top": {"neighbours_A": {"Cu": [2.33, 2.33, 2.33, 2.33, 2.76, 2.76, 2.77, 2.77]}, "next_atom_beyond_those_A": 3.29, "Voronoi_volume_A3": 14.5, "Bader_charge_e": 0.85}, "top_over_its_two_ends_eV": {"r²SCAN": [0.29, 0.29]}, "top_over_the_lowest_form_eV": {"r²SCAN": 0.29}}, {"hop": 2, "between_forms": ["A", "D"], "atoms_that_move_A": [["Cu", 2.46]], "Cu_at_the_top": {"neighbours_A": {"Cu": [2.33, 2.33, 2.33, 2.34, 2.7, 2.73, 2.73, 2.74]}, "next_atom_beyond_those_A": 3.2, "Voronoi_volume_A3": 14.3, "Bader_charge_e": 0.06}, "top_over_its_two_ends_eV": {"r²SCAN": [0.77, 0.73]}, "top_over_the_lowest_form_eV": {"r²SCAN": 0.77}}], "lowest_route_in_any_direction": {"hops_in_a_repeat": 7, "repeat_A": 2.53, "highest_hop": 2, "migration_barrier_eV": {"r²SCAN": 0.77, "PBEsol": 0.78, "RPBE": 0.66}}}, {"defect": "Li as an interstitial, or on a site beside an interstitial Cu atom", "not_calculated": "The learned potential put this defect's forms, and any routes that it found, over 1 eV above another's."}], "at_the_interface": [{"defect": "Li on a site", "searched": {"PET-MAD": {"starts": 20, "forms": 4}, "r²SCAN": {"forms": 3}}, "forms": [{"form": "A", "Li": {"height_A": -3.21, "neighbours_A": {"Cu": [2.48, 2.5, 2.52, 2.53, 2.53, 2.55, 2.55, 2.56, 2.57, 2.57, 2.61, 2.61]}, "next_atom_beyond_those_A": 3.44, "Voronoi_volume_A3": 11.7, "from_the_nearest_Cu_site_A": 0.02, "Bader_charge_e": 0.84}, "over_the_lowest_form_eV": {"r²SCAN": 0.0}}], "lowest_form_over_the_lowest_state_of_Li_here_eV": {"r²SCAN": 0.0, "PBEsol": 0.0, "RPBE": 0.0}}, {"defect": "Li in place of Cu, with one Cu vacancy", "searched": {"PET-MAD": {"starts": 96, "forms": 62, "paths": 354}, "r²SCAN": {"forms": 28, "paths": 22, "further_tops_looked_at": 22}}, "forms": [{"form": "A", "Li": {"height_A": -3.0, "neighbours_A": {"Cu": [2.47, 2.48, 2.49, 2.55, 2.55, 2.56, 2.58, 2.62, 2.64, 2.68, 2.7]}, "next_atom_beyond_those_A": 3.29, "Voronoi_volume_A3": 13.1, "from_the_nearest_Cu_site_A": 0.31, "Bader_charge_e": 0.85}, "emptiest_Cu_site_before_it_was_emptied": {"height_A": -1.16, "neighbours_A": {"Cu": [2.4, 2.49, 2.53, 2.53, 2.54, 2.54, 2.54, 2.59, 2.66], "Ti": [2.5]}, "next_atom_beyond_those_A": 3.12, "Voronoi_volume_A3": 12.5}, "nearest_atom_to_that_site_now_A": 1.98, "Li_to_that_A": 2.53, "over_the_lowest_form_eV": {"r²SCAN": 0.0}}, {"form": "B", "Li": {"height_A": -3.21, "neighbours_A": {"Cu": [2.44, 2.5, 2.51, 2.51, 2.53, 2.53, 2.54, 2.55, 2.6, 2.6, 2.61, 2.62]}, "next_atom_beyond_those_A": 3.45, "Voronoi_volume_A3": 11.6, "from_the_nearest_Cu_site_A": 0.29, "Bader_charge_e": 0.84}, "emptiest_Cu_site_before_it_was_emptied": {"height_A": -1.16, "neighbours_A": {"Cu": [2.4, 2.49, 2.53, 2.53, 2.54, 2.54, 2.54, 2.59, 2.66], "Ti": [2.5]}, "next_atom_beyond_those_A": 3.12, "Voronoi_volume_A3": 12.5}, "nearest_atom_to_that_site_now_A": 1.98, "Li_to_that_A": 4.47, "over_the_lowest_form_eV": {"r²SCAN": 0.08}}, {"form": "C", "Li": {"height_A": -3.19, "neighbours_A": {"Cu": [2.46, 2.51, 2.51, 2.52, 2.53, 2.54, 2.54, 2.55, 2.55, 2.59, 2.61, 2.66]}, "next_atom_beyond_those_A": 3.47, "Voronoi_volume_A3": 11.7, "from_the_nearest_Cu_site_A": 0.32, "Bader_charge_e": 0.84}, "emptiest_Cu_site_before_it_was_emptied": {"height_A": -1.16, "neighbours_A": {"Cu": [2.4, 2.49, 2.53, 2.53, 2.54, 2.54, 2.54, 2.59, 2.66], "Ti": [2.5]}, "next_atom_beyond_those_A": 3.12, "Voronoi_volume_A3": 12.5}, "nearest_atom_to_that_site_now_A": 1.99, "Li_to_that_A": 4.11, "over_the_lowest_form_eV": {"r²SCAN": 0.08}}, {"form": "D", "Li": {"height_A": -3.18, "neighbours_A": {"Cu": [2.49, 2.51, 2.52, 2.52, 2.54, 2.55, 2.55, 2.56, 2.58, 2.59, 2.59, 2.65]}, "next_atom_beyond_those_A": 3.41, "Voronoi_volume_A3": 11.8, "from_the_nearest_Cu_site_A": 0.31, "Bader_charge_e": 0.84}, "emptiest_Cu_site_before_it_was_emptied": {"height_A": -1.16, "neighbours_A": {"Cu": [2.4, 2.49, 2.53, 2.53, 2.54, 2.54, 2.54, 2.59, 2.66], "Ti": [2.5]}, "next_atom_beyond_those_A": 3.12, "Voronoi_volume_A3": 12.5}, "nearest_atom_to_that_site_now_A": 1.98, "Li_to_that_A": 3.9, "over_the_lowest_form_eV": {"r²SCAN": 0.12}}, {"form": "E", "Li": {"height_A": -3.2, "neighbours_A": {"Cu": [2.48, 2.51, 2.52, 2.53, 2.56, 2.57, 2.57, 2.58, 2.59, 2.63, 2.67]}, "next_atom_beyond_those_A": 3.32, "Voronoi_volume_A3": 13.0, "from_the_nearest_Cu_site_A": 0.1, "Bader_charge_e": 0.84}, "emptiest_Cu_site_before_it_was_emptied": {"height_A": -3.22, "neighbours_A": {"Cu": [2.49, 2.5, 2.51, 2.51, 2.52, 2.53, 2.54, 2.54, 2.54, 2.56, 2.59, 2.6]}, "next_atom_beyond_those_A": 3.46, "Voronoi_volume_A3": 11.5}, "nearest_atom_to_that_site_now_A": 2.37, "Li_to_that_A": 2.46, "over_the_lowest_form_eV": {"r²SCAN": 0.23}}, {"form": "F", "Li": {"height_A": -3.2, "neighbours_A": {"Cu": [2.47, 2.48, 2.51, 2.52, 2.53, 2.56, 2.57, 2.61, 2.62, 2.66, 2.68]}, "next_atom_beyond_those_A": 3.43, "Voronoi_volume_A3": 13.0, "from_the_nearest_Cu_site_A": 0.18, "Bader_charge_e": 0.84}, "emptiest_Cu_site_before_it_was_emptied": {"height_A": -3.22, "neighbours_A": {"Cu": [2.49, 2.5, 2.51, 2.51, 2.52, 2.53, 2.54, 2.54, 2.54, 2.56, 2.59, 2.6]}, "next_atom_beyond_those_A": 3.46, "Voronoi_volume_A3": 11.5}, "nearest_atom_to_that_site_now_A": 2.33, "Li_to_that_A": 2.33, "over_the_lowest_form_eV": {"r²SCAN": 0.24}}, {"form": "G", "Li": {"height_A": -3.22, "neighbours_A": {"Cu": [2.48, 2.49, 2.5, 2.52, 2.53, 2.55, 2.58, 2.6, 2.61, 2.63, 2.65]}, "next_atom_beyond_those_A": 3.43, "Voronoi_volume_A3": 12.8, "from_the_nearest_Cu_site_A": 0.1, "Bader_charge_e": 0.84}, "emptiest_Cu_site_before_it_was_emptied": {"height_A": -3.22, "neighbours_A": {"Cu": [2.49, 2.5, 2.51, 2.51, 2.52, 2.53, 2.54, 2.54, 2.54, 2.56, 2.59, 2.6]}, "next_atom_beyond_those_A": 3.46, "Voronoi_volume_A3": 11.5}, "nearest_atom_to_that_site_now_A": 2.45, "Li_to_that_A": 2.45, "over_the_lowest_form_eV": {"r²SCAN": 0.25}}], "main_hops": [{"hop": 1, "between_forms": ["E", "G"], "atoms_that_move_A": [["Li", 2.37]], "Li_at_the_top": {"height_A": -3.21, "neighbours_A": {"Cu": [2.33, 2.34, 2.34, 2.37, 2.66, 2.76, 2.77, 2.78]}, "next_atom_beyond_those_A": 3.29, "Voronoi_volume_A3": 14.6, "Bader_charge_e": 0.85}, "top_over_its_two_ends_eV": {"r²SCAN": [0.31, 0.29]}, "top_over_the_lowest_form_eV": {"r²SCAN": 0.54}}, {"hop": 2, "between_forms": ["one that isn't listed", "one that isn't listed"], "atoms_that_move_A": [["Cu", 2.46]], "Cu_at_the_top": {"height_A": -2.11, "neighbours_A": {"Cu": [2.34, 2.36, 2.37, 2.4, 2.66, 2.71, 2.71, 2.74]}, "next_atom_beyond_those_A": 3.15, "Voronoi_volume_A3": 14.3, "Bader_charge_e": 0.04}, "top_over_the_lowest_form_eV": {"r²SCAN": 0.71}}, {"hop": 3, "between_forms": ["one that isn't listed", "E"], "atoms_that_move_A": [["Cu", 2.14]], "Cu_at_the_top": {"height_A": -2.17, "neighbours_A": {"Cu": [2.34, 2.38, 2.38, 2.39, 2.68, 2.72, 2.74], "Li": [2.71]}, "next_atom_beyond_those_A": 3.18, "Voronoi_volume_A3": 14.5, "Bader_charge_e": -0.01}, "top_over_the_lowest_form_eV": {"r²SCAN": 0.72}}, {"hop": 4, "between_forms": ["D", "F"], "atoms_that_move_A": [["Cu", 2.69]], "Cu_at_the_top": {"height_A": -2.14, "neighbours_A": {"Cu": [2.35, 2.37, 2.37, 2.38, 2.62, 2.68, 2.7], "Li": [2.75]}, "next_atom_beyond_those_A": 3.12, "Voronoi_volume_A3": 14.2, "Bader_charge_e": -0.04}, "top_over_its_two_ends_eV": {"r²SCAN": [0.61, 0.49]}, "top_over_the_lowest_form_eV": {"r²SCAN": 0.73}}, {"hop": 5, "between_forms": ["one that isn't listed", "G"], "atoms_that_move_A": [["Cu", 2.66]], "Cu_at_the_top": {"height_A": -2.14, "neighbours_A": {"Cu": [2.35, 2.36, 2.37, 2.4, 2.63, 2.69, 2.7], "Li": [2.74]}, "next_atom_beyond_those_A": 3.12, "Voronoi_volume_A3": 14.2, "Bader_charge_e": -0.03}, "top_over_the_lowest_form_eV": {"r²SCAN": 0.73}}], "lowest_route_along_[-101]": {"hops_in_a_repeat": 16, "repeat_A": {"[-101]": 2.53, "[1-21]": 4.38}, "highest_hop": 5, "migration_barrier_eV": {"r²SCAN": 0.73, "PBEsol": 0.72, "RPBE": 0.58}}, "lowest_route_along_[1-21]": {"hops_in_a_repeat": 16, "repeat_A": {"[-101]": 2.53, "[1-21]": 4.38}, "highest_hop": 5, "migration_barrier_eV": {"r²SCAN": 0.73, "PBEsol": 0.72, "RPBE": 0.58}}}, {"defect": "Li as an interstitial, or on a site beside an interstitial Cu atom", "searched": {"PET-MAD": {"starts": 118, "forms": 23, "paths": 266}, "r²SCAN": {"forms": 1, "paths": 1, "further_tops_looked_at": 1}}, "forms": [{"form": "A", "Li": {"height_A": -3.96, "neighbours_A": {"Cu": [1.99, 2.12, 2.12, 2.18, 2.2]}, "next_atom_beyond_those_A": 2.49, "Voronoi_volume_A3": 9.4, "from_the_nearest_Cu_site_A": 1.11}, "host_atoms_well_off_their_sites": 1, "over_the_lowest_form_eV": {"r²SCAN": 0.0}}], "main_hops": [], "lowest_route_along_[-101]": "None was finished.", "lowest_route_along_[1-21]": "None was finished."}], "result": {"in the perfect crystal": {"carried_in_r²SCAN_by": "Li in place of Cu, with one Cu vacancy", "activation_energy_eV": {"r²SCAN": 1.89, "PBEsol": 2.0, "RPBE": 1.63}}, "along [-101]": {"carried_in_r²SCAN_by": "Li in place of Cu, with one Cu vacancy", "activation_energy_eV": {"r²SCAN": 1.6, "PBEsol": 1.7, "RPBE": 1.41}}, "along [1-21]": {"carried_in_r²SCAN_by": "Li in place of Cu, with one Cu vacancy", "activation_energy_eV": {"r²SCAN": 1.6, "PBEsol": 1.7, "RPBE": 1.41}}, "segregation_energy_eV_negative_if_bound": {"r²SCAN": 0.02, "PBEsol": 0.02, "RPBE": 0.01}, "easiest_top_over_the_lowest_state_in_the_perfect_crystal_eV": {"r²SCAN": 1.62, "PBEsol": 1.72, "RPBE": 1.42}, "easiest_direction_less_the_perfect_crystal_eV": {"r²SCAN": -0.29, "PBEsol": -0.3, "RPBE": -0.22}, "agreement": "The methods agree on the sign. In r²SCAN, PBEsol and RPBE the activation energy is lower along the interface. They span 0.08 eV, or 27% of the largest.", "with_the_segregation_energy_counted": {"about": "That difference plus the segregation energy is the change in the activation energy of the flux of Li, while it's dilute and in equilibrium with the perfect crystal. A strongly bound one soon fills its sites, and then gains less.", "easiest_direction_less_the_perfect_crystal_eV": {"r²SCAN": -0.27, "PBEsol": -0.28, "RPBE": -0.21}, "agreement": "The methods agree on the sign. In r²SCAN, PBEsol and RPBE that flux has a lower activation energy along the interface. They span 0.07 eV, or 25% of the largest."}, "log10_rates": {"about": "The common logarithm of (kT/h) exp(−E/kT), per second, with that activation energy as E. The prefactor is assumed, and entropies and correlation are left out, so it may be off by a few powers of ten.", "at_100_C": {"easiest direction": {"r²SCAN": -8.7, "PBEsol": -10.1, "RPBE": -6.2, "spread": 3.9}, "perfect crystal": {"r²SCAN": -12.6, "PBEsol": -14.1, "RPBE": -9.1, "spread": 5.0}}, "at_400_C": {"easiest direction": {"r²SCAN": 1.2, "PBEsol": 0.4, "RPBE": 2.6, "spread": 2.2}, "perfect crystal": {"r²SCAN": -1.0, "PBEsol": -1.8, "RPBE": 0.9, "spread": 2.7}}}}, "structures": {"of": "Li in place of Cu, with one Cu vacancy, at the interface, relaxed in r²SCAN", "cell_A": [[7.5849, 4.3791, 0.0], [-7.5849, 4.3791, 0.0], [0.0, 0.0, 24.2582]], "interface_at_z_A": 12.13, "symbols": "N N N Ti Ti Ti N N N Ti Ti Ti N N N Ti Ti Ti Cu Cu Cu Cu Cu Cu Cu Cu Cu Cu Cu Cu Ti Ti Ti N N N Ti Ti Ti N N N Ti Ti Ti Ti Ti Ti N N N Ti Ti Ti N N N Ti Ti Ti Ti Ti Ti N N N Ti Ti Ti N N N Ti Ti Ti Cu Cu Cu Cu Cu Cu Cu Cu Cu Cu Cu Cu Cu Cu Cu Cu Cu Cu Cu Cu Cu Cu Cu Cu Cu Cu Cu Cu Cu Cu Cu Cu Cu Cu Cu Cu Cu Cu Cu Cu Cu Cu Cu Cu Cu Cu Cu Cu Cu Cu Cu Cu Cu Cu Cu Cu Cu Cu Cu Cu Cu Cu Cu Cu Cu Cu Cu Cu Cu Cu Li", "lowest_form_A": [[-1.7, 2.94, 19.38], [0.83, 1.48, 19.42], [3.36, 0.02, 19.42], [2.54, 1.51, 20.56], [-2.52, 4.37, 20.56], [-0.04, 2.94, 20.56], [-4.22, 7.32, 19.38], [-1.7, 5.86, 19.42], [0.83, 4.4, 19.42], [0.01, 5.89, 20.56], [-5.05, 8.75, 20.56], [-2.57, 7.32, 20.56], [0.83, 7.32, 19.38], [3.36, 5.86, 19.42], [5.89, 4.4, 19.42], [5.06, 5.89, 20.56], [0.01, 8.75, 20.56], [2.49, 7.32, 20.56], [0.97, 2.94, 22.84], [2.03, 0.63, 22.84], [4.56, 0.86, 22.84], [-1.7, 2.94, 22.77], [-1.56, 7.32, 22.84], [-0.5, 5.01, 22.84], [2.03, 5.24, 22.84], [-4.22, 7.32, 22.77], [3.5, 7.32, 22.84], [4.56, 5.01, 22.84], [7.08, 5.24, 22.84], [0.83, 7.32, 22.77], [2.57, 1.48, 13.28], [-2.48, 4.38, 13.27], [0.02, 2.94, 13.09], [-0.81, 1.49, 14.4], [1.7, 0.02, 14.43], [1.69, 2.94, 14.39], [3.39, 0.01, 15.64], [-1.66, 2.94, 15.62], [0.85, 1.48, 15.62], [0.0, 0.02, 16.91], [0.0, 2.94, 16.9], [2.53, 1.48, 16.91], [1.68, 2.94, 18.18], [-0.84, 1.48, 18.18], [1.68, 0.02, 18.18], [0.04, 5.86, 13.27], [-5.01, 8.77, 13.28], [-2.55, 7.31, 13.26], [-3.35, 5.84, 14.44], [-0.81, 4.38, 14.4], [-0.84, 7.31, 14.41], [0.85, 4.39, 15.62], [-4.2, 7.32, 15.65], [-1.67, 5.86, 15.64], [-2.52, 4.39, 16.91], [-2.52, 7.32, 16.91], [0.01, 5.85, 16.91], [-0.85, 7.32, 18.18], [-3.37, 5.85, 18.18], [-0.84, 4.4, 18.18], [5.1, 5.86, 13.26], [0.03, 8.76, 13.26], [2.51, 7.31, 13.27], [1.7, 5.85, 14.43], [4.24, 4.4, 14.43], [4.22, 7.31, 14.41], [5.91, 4.39, 15.64], [0.85, 7.32, 15.65], [3.39, 5.86, 15.64], [2.53, 4.4, 16.91], [2.53, 7.32, 16.91], [5.07, 5.86, 16.91], [4.21, 7.32, 18.18], [1.68, 5.85, 18.18], [4.21, 4.4, 18.18], [2.06, 2.19, 0.67], [3.3, 0.02, 0.66], [0.74, 0.01, 0.66], [-0.49, 2.24, 0.66], [3.25, 1.48, 2.73], [1.98, 3.66, 2.74], [-0.55, 3.67, 2.74], [0.72, 1.48, 2.73], [-0.6, 0.75, 4.8], [-1.86, 2.94, 4.81], [0.66, 2.94, 4.82], [1.93, 0.76, 4.8], [0.61, 0.03, 6.85], [-0.66, 2.21, 6.9], [1.86, 2.22, 6.88], [3.15, 0.02, 6.86], [0.56, 1.46, 8.94], [3.06, 1.49, 8.94], [1.85, 3.67, 8.95], [1.64, 0.73, 11.04], [-0.84, 0.86, 11.02], [-2.1, 2.94, 11.1], [-0.47, 6.57, 0.66], [0.77, 4.4, 0.67], [-1.78, 4.39, 0.66], [-3.01, 6.62, 0.66], [0.72, 5.86, 2.73], [-0.55, 8.05, 2.73], [-3.08, 8.05, 2.73], [-1.81, 5.86, 2.73], [-3.12, 5.13, 4.8], [-4.39, 7.32, 4.8], [-1.86, 7.32, 4.79], [-0.6, 5.13, 4.81], [-1.9, 4.4, 6.88], [-3.18, 6.58, 6.86], [-0.66, 6.59, 6.87], [0.62, 4.4, 6.9], [-3.25, 8.03, 8.92], [-1.98, 5.86, 8.92], [0.53, 5.88, 8.94], [-0.68, 8.08, 8.91], [-1.92, 7.37, 10.9], [-0.92, 5.12, 11.07], [-3.4, 5.21, 11.03], [-4.65, 7.31, 11.08], [4.58, 6.57, 0.66], [5.83, 4.4, 0.66], [3.27, 4.39, 0.66], [2.04, 6.62, 0.66], [5.78, 5.86, 2.74], [4.51, 8.04, 2.73], [1.98, 8.06, 2.73], [3.24, 5.86, 2.72], [1.93, 5.13, 4.8], [0.66, 7.32, 4.79], [3.19, 7.32, 4.79], [4.45, 5.13, 4.79], [3.14, 4.4, 6.86], [1.87, 6.6, 6.86], [4.4, 6.6, 6.87], [5.66, 4.4, 6.86], [1.82, 8.06, 8.91], [3.05, 5.84, 8.91], [5.57, 5.86, 8.94], [4.38, 8.07, 8.92], [3.09, 7.31, 10.89], [4.16, 5.05, 11.03], [1.6, 5.1, 11.04], [0.53, 7.32, 11.06], [-0.63, 3.62, 9.13]], "top_of_the_easiest_route_A": [[-1.7, 2.94, 19.38], [0.83, 1.48, 19.42], [3.36, 0.02, 19.42], [2.54, 1.51, 20.56], [-2.52, 4.37, 20.56], [-0.04, 2.94, 20.56], [-4.22, 7.32, 19.38], [-1.7, 5.86, 19.42], [0.83, 4.4, 19.42], [0.01, 5.89, 20.56], [-5.05, 8.75, 20.56], [-2.57, 7.32, 20.56], [0.83, 7.32, 19.38], [3.36, 5.86, 19.42], [5.89, 4.4, 19.42], [5.06, 5.89, 20.56], [0.01, 8.75, 20.56], [2.49, 7.32, 20.56], [0.97, 2.94, 22.84], [2.03, 0.63, 22.84], [4.56, 0.86, 22.84], [-1.7, 2.94, 22.77], [-1.56, 7.32, 22.84], [-0.5, 5.01, 22.84], [2.03, 5.24, 22.84], [-4.22, 7.32, 22.77], [3.5, 7.32, 22.84], [4.56, 5.01, 22.84], [7.08, 5.24, 22.84], [0.83, 7.32, 22.77], [2.52, 1.51, 13.3], [-2.52, 4.39, 13.25], [-0.03, 2.97, 13.28], [-0.85, 1.48, 14.41], [1.68, 0.04, 14.44], [1.68, 2.98, 14.4], [3.36, 0.04, 15.65], [-1.7, 2.95, 15.65], [0.83, 1.49, 15.64], [-0.01, 0.03, 16.91], [-0.01, 2.95, 16.91], [2.52, 1.49, 16.91], [1.67, 2.94, 18.18], [-0.85, 1.48, 18.19], [1.68, 0.03, 18.18], [-0.02, 5.9, 13.28], [-5.08, 8.8, 13.07], [-2.56, 7.36, 13.27], [-3.38, 5.87, 14.42], [-0.86, 4.42, 14.43], [-0.86, 7.34, 14.43], [0.84, 4.42, 15.62], [-4.23, 7.34, 15.63], [-1.7, 5.88, 15.65], [-2.54, 4.41, 16.92], [-2.54, 7.33, 16.91], [-0.01, 5.87, 16.91], [-0.86, 7.32, 18.19], [-3.38, 5.86, 18.19], [-0.85, 4.41, 18.18], [5.04, 5.88, 13.26], [0.03, 8.77, 13.25], [2.5, 7.35, 13.29], [1.68, 5.86, 14.39], [4.18, 4.42, 14.4], [4.2, 7.34, 14.42], [5.9, 4.42, 15.64], [0.83, 7.34, 15.65], [3.35, 5.86, 15.62], [2.52, 4.41, 16.9], [2.52, 7.32, 16.91], [5.04, 5.87, 16.91], [4.2, 7.32, 18.18], [1.68, 5.86, 18.18], [4.2, 4.41, 18.18], [2.14, 2.14, 0.66], [3.38, -0.02, 0.66], [0.82, -0.04, 0.66], [-0.4, 2.19, 0.66], [3.4, 1.39, 2.74], [2.13, 3.57, 2.74], [-0.39, 3.58, 2.72], [0.87, 1.39, 2.73], [-0.39, 0.61, 4.78], [-1.64, 2.8, 4.77], [0.89, 2.8, 4.81], [2.15, 0.63, 4.81], [0.9, -0.16, 6.85], [-0.36, 2.02, 6.86], [2.15, 2.06, 6.92], [3.43, -0.14, 6.86], [0.94, 1.18, 8.94], [3.41, 1.28, 8.94], [2.24, 4.02, 9.99], [1.06, 2.34, 11.14], [2.28, 0.24, 11.06], [-0.46, 0.45, 10.89], [-1.54, 2.64, 11.06], [-0.39, 6.52, 0.65], [0.85, 4.35, 0.66], [-1.7, 4.34, 0.66], [-2.93, 6.57, 0.66], [0.88, 5.77, 2.72], [-0.4, 7.95, 2.72], [-2.93, 7.96, 2.73], [-1.66, 5.76, 2.71], [-2.9, 5.0, 4.78], [-4.18, 7.19, 4.82], [-1.64, 7.18, 4.78], [-0.37, 5.0, 4.77], [-1.6, 4.22, 6.83], [-2.9, 6.4, 6.87], [-0.36, 6.4, 6.83], [0.92, 4.24, 6.85], [-2.94, 7.79, 8.95], [-1.57, 5.62, 8.88], [0.92, 5.69, 8.89], [-0.36, 7.8, 8.9], [-1.4, 6.88, 11.03], [-0.08, 4.65, 11.05], [-2.76, 4.81, 10.85], [-3.99, 6.83, 11.15], [4.67, 6.52, 0.65], [5.91, 4.35, 0.66], [3.35, 4.34, 0.66], [2.13, 6.57, 0.66], [5.93, 5.76, 2.72], [4.66, 7.95, 2.72], [2.13, 7.97, 2.73], [3.4, 5.77, 2.72], [2.16, 5.0, 4.79], [0.89, 7.19, 4.78], [3.42, 7.2, 4.78], [4.67, 4.99, 4.79], [3.41, 4.22, 6.9], [2.18, 6.42, 6.84], [4.71, 6.42, 6.82], [5.94, 4.2, 6.86], [2.21, 7.81, 8.93], [3.49, 5.68, 8.87], [5.94, 5.62, 8.9], [4.75, 7.81, 8.88], [3.61, 6.89, 11.03], [4.65, 4.66, 11.03], [1.06, 6.9, 11.06], [-0.21, 3.4, 8.94]]}, "notes_on_the_results": {"doubts": ["For Li as an interstitial, or on a site beside an interstitial Cu atom, at the interface: in this narrow cell its displaced atoms can form a row that closes on its own image, which is no lone defect. Such forms were set aside, with the hops whose proposed paths pass them, though one such form lies 1.74 eV lower in r²SCAN, at the relaxations' settings. "]}, "run_times": ["search for forms and paths on the learned potential PET-MAD, 26 runs (107 to 148 atoms): 2 to 1,655 s each on 8 vCPUs (AMD EPYC, Intel Xeon).", "search for forms and paths on the learned potential PET-MAD, 3 runs (146 to 148 atoms): 541 to 1,849 s each on 16 vCPUs (AMD EPYC, Intel Xeon).", "force constants on the learned potential PET-MAD, from which DFT's optimiser starts, 29 runs (146 to 148 atoms): 42 to 366 s each on 8 vCPUs (AMD EPYC, Intel Xeon).", "r²SCAN relaxations of forms, paths and saddles in the DFT code, 34 runs (146 to 148 atoms): 10 to 137 s each on one H100.", "r²SCAN single point, with a search for lower electronic states, in the DFT code, 22 runs (107 to 148 atoms): 41 to 69 s each on one H100.", "PBEsol stresses of the perfect crystal, for its lattice, in the DFT code (1 atoms): 4 s on 16 vCPUs (AMD EPYC).", "PBEsol single point, with a search for lower electronic states, in the DFT code, 10 runs (107 to 148 atoms): 22 to 40 s each on one H100.", "RPBE stresses of the perfect crystal, for its lattice, in the DFT code (1 atoms): 5 s on 16 vCPUs (AMD EPYC).", "RPBE single point, with a search for lower electronic states, in the DFT code, 10 runs (107 to 148 atoms): 23 to 45 s each on one H100.", "r²SCAN single point, with a search for lower electronic states, in the DFT code (147 atoms): 46 s on one H200.", "PBEsol single point, with a search for lower electronic states, in the DFT code (147 atoms): 26 s on one H200.", "RPBE single point, with a search for lower electronic states, in the DFT code (147 atoms): 28 s on one H200.", "r²SCAN relaxations of forms, paths and saddles in the DFT code, 12 runs (107 to 108 atoms): 195 to 518 s each on 8 vCPUs (AMD EPYC 9755)."]}